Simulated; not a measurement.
{"formula": "Mo2B", "space_group": "I4/mcm", "property": "surface energy and work function", "of": {"face": "(1 0 1)", "termination": "Mo, with B at 0.29 Å beneath it as cut"}, "method": {"name": "r²SCAN on a slab", "program": "dft", "known_error": "In our r²SCAN tests, work functions were 0.2 eV too low on average and up to 0.7 (37 faces of 16 crystals), and five elements' mean surface energies within 21% of measurement; compounds' are untested."}, "notes": ["The surface stress is rough: in our test on one face of a metal, it went from 0.8 to 1.9 N/m with the mesh and the thickness.", "The cut breaks 44.5 Mo–Mo (2.66 to 3.03 Å), 19.8 Mo–B (2.38 Å) and 4.9 B–B (2.37 Å) bonds per nm², for the two new faces together.", "The slab is bare and stoichiometric. A learned potential (PET-OMat) chose its cut and starting positions, from which r²SCAN relaxed it, with its middle held. A reconstruction may have been missed, and no other thickness was tried."], "caution": "The crystal's structure or ground state is in some doubt; see the notes after the results.", "values": {"surface_energy_J_per_m2": 3.2, "work_function_eV": 4.02, "tensile_surface_stress_averaged_over_directions_N_per_m": 3.1, "outer_atoms_move_out_from_slab_middle_A": {"Mo": -0.16}}, "structure": {"cell": {"a": 5.539, "c": 4.748}, "sites": [["Mo", "8h", 0.1695, 0.6695, 0], ["B", "4a", 0, 0, 0.25]], "relaxed_in": "r²SCAN", "starting_structure": "a measured one from the Crystallography Open Database", "slab": {"atoms": 24, "thickness_A": 14.4, "surface_cell": {"a": 4.58, "b": 4.58, "gamma": 105.6}}}, "ground_state": {"method": "r²SCAN", "program": "dft", "energy_above_hull_meV_per_atom": 24, "magnetic_order": "none"}, "notes_on_the_results": {"notes": ["The remaining notes are on the crystal's structure and ground state.", "Learned potentials relaxed some other structures of this formula and put them higher, and DFT didn't calculate them, so one may still be lower."]}, "run_times": {"this_property": ["The learned potential PET-OMat, screening and relaxations of candidate slabs, 3 runs (at most 112 atoms): from 28 s (1 face) to 2.3 min (13 faces) on 16 vCPUs (Intel Xeon), summing to 3.5 min.", "r²SCAN relaxation in a fixed cell, 4 runs (cell with vacuum): from 81 s (24 atoms, 64 k-points, 5 steps) to 12 min (60 atoms, 28 k-points, 7 steps) on 16 vCPUs, summing to 17 min.", "r²SCAN single point, 5 runs: from 24 s (12 atoms, 1,400 k-points) to 92 s (60 atoms, 50 k-points, cell with vacuum) on 16 vCPUs, summing to 3.7 min.", "r²SCAN single point, 3 runs (6 atoms): from 28 s (2,592 k-points) to 35 s (2,800 k-points) on 4 vCPUs (AMD EPYC), summing to 93 s.", "Together these used 6.4 vCPU-hours.", "These runs were for 4 cuts of its faces together."]}}